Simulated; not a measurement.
{"title": "A matched pair for the selective deposition of Ru: Ru(tmm)(CO)₃, with SiMe₃(NMe₂) as the inhibitor, on Ru(0001) and on fluorinated HfO₂", "precursor": "Ru(tmm)(CO)₃ [tricarbonyl(trimethylenemethane)ruthenium]", "inhibitor": "SiMe₃(NMe₂) [(dimethylamino)trimethylsilane]", "co-reactant": "H₂ [hydrogen]", "series": ["Selective deposition: Ru(tmm)(CO)₃ [tricarbonyl(trimethylenemethane)ruthenium], after SiMe₃(NMe₂) [(dimethylamino)trimethylsilane], on two surfaces. The first is bare Ru(0001), and the second is each member in turn"], "method": "Plane-wave PAW DFT, on periodic slabs. Learned potentials quenched any glass and proposed the poses and paths, and r²SCAN+rVV10 refined the lowest, so it gives the structures, bond lengths and charges. The other functionals' energies are single points on those structures, with hybrids only where the slab has a gap. A lower pose or path may exist, and only a few sorts of first reaction were searched. On a layer those were up to three sorts at what is left of the surface, and one attack on the inhibitor.", "known_errors": "Such calculations failed our test of whether they predict a measured selectivity. A kinetic rule, which we fixed beforehand, turned their energies into a call of growth on one surface, on the other, or with no selectivity. It was right for 22 of 50 published cases (44%), where always saying “no selectivity” is right for 25. Of the 25 selective cases it got 6 and had 3 backwards, and it called 9 of the other 25 selective. Where all the functionals agreed it was right for 19 of 38. On 24 further cases it got 11, as does that same guess. This tests the slabs, the energies and that rule together, and says nothing of any one energy's accuracy. The simpler comparisons of rates that are given here weren't tested themselves, and neither they nor the methods' agreement should be read as a forecast of whether or where a film grows. Each surface is one small, ideal patch, which is taken to stay as it is. A rate is that of the most reactive site that was found, however scarce, so a face with few such sites can seem as reactive as one with many. Steps, grain boundaries, dirt, later reactions, the precursor's decomposition in the gas and the growth of nuclei are left out, so a ratio of first steps' rates isn't a film's selectivity. This method's transition states missed our check against measurements: r²SCAN+rVV10 put 18 of 19, mostly of small molecules on silicon and metals, lower against the gas than experiments do, and was off by 0.38 eV on average (76% of their mean size, or 3.7 decades in a rate at 250 °C), and rev-vdW-DF2 by 0.30 eV (59%). A second check judged r²SCAN+rVV10's mean errors by pass marks that we fixed beforehand. Its measurements are mostly of small molecules, and its desorptions mostly of weakly bound ones, near 200 K. The 55 free-energy barriers to desorption from metals were 22% off, mostly too high, which passes, but is no better than guessing one value for all (rev-vdW-DF2 was 30% off, mostly too low, and misses). Without Au and Ag r²SCAN+rVV10's error is 32%, which would miss. The 31 on bare oxides and graphite were 18% off, which passes (rev-vdW-DF2 was 29% off, and misses). The 20 prefactors of desorption were 1.5 decades off, mostly too high, which only just passes, but is no better than guessing one value for all. The 16 free-energy barriers to a first reaction on metals were 26% off, mostly too low, which misses (rev-vdW-DF2 was 26% off, mostly too low, and misses). The 14 free-energy barriers to a layer's decomposition on metals were 51% off, mostly too high, which misses, and is no better than guessing one value for all (rev-vdW-DF2 was 50% off, and misses). The worst was four times too high, in a perfect layer that left its fragments no free site, and 3 more layers gave no value. The 10 chances that a precursor reacts at a collision were 4.2 decades off, too high in 8, which misses, and is no better than guessing one value for all (rev-vdW-DF2 was 4.0 decades off, too high in 8, and misses). About half of those references are our estimates from the dose that saturates a face, whereas the calculation is for its best site. The 12 chances that H₂ or CH₄ reacts at a collision with a metal were 1.6 decades off, too high in 12, which passes (rev-vdW-DF2 was 1.0 decades off, too high in 10, and passes). The 43 full layers' densities were 27% off, which misses. On metals the outcome was right for 42 of 43 molecules that react on heating, and 18 of 27 that leave whole, which misses. Another 5 of its slowest cases hadn't ended. No rate was checked for a precursor of Mo, Ru or Hf, on a native oxide, or for any precursor on a layer. The fluorinated HfO₂ slab isn't in its lowest form. The values here count from the slab as it was prepared, unless they say otherwise.", "definitions": "Energies are electronic ones, in eV, with no zero-point term. A binding energy, a top and a reaction energy count from the surface and the molecule apart, and are negative where they lie lower. A reaction's top is its highest saddle, or what stands in for one, and its products may lie higher still. Its barrier is that top above the whole molecule's bound state, as it's given. No barrier was searched between that state and the gas or a path's start, so the desorption barrier is taken as the binding's size. A reaction's values are those of the site where its path was followed, and its product may lie lower at another. A table of the fastest reaction's rates takes each method's own fastest at each temperature. But on a layer each reaction's way in from the gas was followed too, and gives the top where it's the harder step. A layer's loss counts from the intact layer, with any co-reactant apart. It's that of one of the better-held molecules, so a weaker one may go sooner, and the last ones later. A method that has no value for it is given r²SCAN+rVV10's in the fates. Those and the uptakes are a freshly dosed layer's, before any co-reactant. A star marks what is bound to the surface, and ·H a molecule or ligand that has taken up a hydrogen.", "rates": {"about": "Rates are by transition-state theory, from each named method's energies on r²SCAN+rVV10's structures, with a value for each temperature. The spread is the range of the methods' logarithms. rev-vdW-DF2 and optB88-vdW are close kin, so their agreement shows little. Gases are ideal, with their translation, rigid rotation, symmetry number and spin. Calculated vibrations are r²SCAN+rVV10's harmonic ones, of the whole molecule and of the surface's light atoms that it engages. A small imaginary one counts as real, and any under 50 cm⁻¹ is raised to that. Estimated vibrations come from a rule of ours, which turns a gas's rigid motions into soft vibrations and is fitted to calculated ones, so their prefactors are only typical ones. On 919 calculated states, most of them outside that fit, it misses the free energy's thermal part by 12% on average (about 13-fold in a rate at 280 °C), and by far more with bulky ligands, so it's shifted to match a like calculated state where there is one. For a bulky precursor that is bonded or reacting on an insulator's layer, that shift instead comes from fits of ours to how tightly its structure is held, made on about 4,000 calculated states. With each face left out in turn, they miss those states' thermal part by 5% on average (about threefold in a rate at 250 °C). They're less sure in the most crowded states, and at a top that is no saddle. On a conductor's layer the same fits are used, and are less sure, since they were made on insulators. They're corrected there by half of their mean miss on the clean face, for that precursor or else for others. Every site is taken to cover 0.2 nm², to match the calculated one, to ignore its neighbours and to trap each molecule that strikes it while it's empty. Desorption follows from that by detailed balance. “At once” marks a constant over kT/h, about 10¹³ s⁻¹, where this theory fails and no spread is given. A reaction's rate is how fast an unreacted site is converted for good, if that were its only reaction. A product can fall back until its by-product leaves, or until a further step uses it up, which is assumed to take a second. Only the time that a site spends unreacted is counted, unless a reaction's note says otherwise, so a rate can exceed that step's. A layer's group that leaves as a molecule counts as lost only once it's in the gas. An H atom that splits off an arriving molecule on a metal is assumed not to return. The rate includes the wait for a molecule, so it can't exceed the collisions, and methods that all reach that limit may still differ on the barrier. Tunnelling, other conformers and a weakly bound molecule's free gliding are left out, so the spread isn't the whole error. These are single steps on an ideal face, and not rates of growth.", "celsius": [150, 250, 350], "pressures_Pa": {"precursor": 10, "inhibitor": 100, "co-reactant": 100}}, "surfaces": {"Ru(0001)": {"is": "bare Ru(0001)", "work_function_eV": {"r²SCAN+rVV10": 5.15}}, "fluorinated HfO₂": {"is": "amorphous HfO₂ with 6.7 F per nm²", "note": "This is one patch of 1.2 nm² of one glass, whose sites differ from each other and from other patches'.", "slab's_band_edges_from_the_vacuum_eV": {"r²SCAN+rVV10": {"highest_filled": -7.09, "lowest_empty": -2.74}, "HSE06-D3(BJ)": {"highest_filled": -7.78, "lowest_empty": -2.33}}}}, "precursor_on_the_clean_surfaces": {"Ru(0001)": {"cell": "1.01 nm², 64 atoms before the gas, 3×3 k-points and 540 eV", "doubts": ["Some of these results are doubtful; see the notes after them."], "whole_molecule": {"held_by": "10 bonds between its C and the face's Ru, 3 bonds between its Ru and the face's Ru and 1 bond between its O and the face's Ru", "shortest_distances_Å": {"its C to the face's Ru": 2.0, "its Ru to the face's Ru": 2.66, "its O to the face's Ru": 2.19}, "its_most_stretched_bond": "Ru–C, by 61%", "bader_charge_of_the_bound_molecule_e": -1.39, "binding_energy_eV": {"r²SCAN+rVV10": -4.17, "rev-vdW-DF2": -3.54, "optB88-vdW": -3.2, "spread": "0.97 eV (23%)"}, "vibrations": "calculated", "desorption": {"log10_prefactor_per_second_at_250_C": 18.9, "log10_rate_constant_per_second": {"r²SCAN+rVV10": [-32.3, -22.5, -15.8], "rev-vdW-DF2": [-24.7, -16.3, -10.7], "optB88-vdW": [-20.7, -13.1, -8.0], "spread": [11.6, 9.4, 7.8]}}}, "fastest_reaction_by_r²SCAN+rVV10_at_250_C": {"equation": "Ru(tmm)(CO)₃ → C₇H₅O₃Ru* + H*, by C–H scission", "doubts": ["Its top is the highest structure on the lowest way through all that DFT's search calculated, and may be no true saddle.", "Some of these results are doubtful; see the notes after them."], "sort": "scission of one of its C–H bonds", "lengths_at_its_top_Å": {"C–H, parting": 1.57}, "bader_charge_of_the_gas's_atoms_at_its_end_e": -1.74, "reaction_energy_eV": {"r²SCAN+rVV10": -4.55, "rev-vdW-DF2": -3.88, "optB88-vdW": -3.49, "spread": "1.06 eV (23%)"}, "vibrations": "calculated", "log10_prefactor_per_second_at_250_C": 13.1, "notes_on_the_results": {"doubts": ["An approximate top stands in for its transition state, so its rate is rough."]}}, "other_reactions": [{"equation": "Ru(tmm)(CO)₃ → Ru(tmm)(CO)₂* + CO*", "doubts": ["Some of these results are doubtful; see the notes after them."], "r²SCAN+rVV10": {"reaction_energy_eV": -4.26}, "notes_on_the_results": {"doubts": ["At 250 °C its product mostly falls back.", "Its top has no imaginary vibration among the atoms that were moved, so it's very flat, or needs more of the face to move.", "Its reaction energy is that of a lower form of the product, to which no way was calculated."]}}], "notes_on_the_results": {"doubts": ["The bound molecule has a bond far longer than in the gas (Ru–C, by 61%), so it's only loosely called whole. Its binding, and the barriers that count from it, are those of a molecule that has already opened or partly come apart."]}}, "fluorinated HfO₂": {"cell": "1.19 nm², 97 atoms before the gas, 1×1 k-points and 570 eV", "whole_molecule": {"held_by": "1 bond between its O and the face's Hf", "shortest_distances_Å": {"its O to the face's Hf": 2.44}, "bader_charge_of_the_bound_molecule_e": 0.04, "binding_energy_eV": {"r²SCAN+rVV10": -1.08, "rev-vdW-DF2": -0.8, "optB88-vdW": -1.08, "HSE06-D3(BJ)": -1.14, "ωB97M-V": -1.09, "spread": "0.34 eV (31%)"}, "vibrations": "calculated", "desorption": {"log10_prefactor_per_second_at_250_C": 17.7, "log10_rate_constant_per_second": {"r²SCAN+rVV10": [6.1, 8.4, 9.8], "rev-vdW-DF2": [9.4, 11.0, 12.1], "optB88-vdW": [6.1, 8.3, 9.8], "HSE06-D3(BJ)": [5.4, 7.8, 9.3], "ωB97M-V": [6.0, 8.2, 9.7], "spread": [4.0, 3.2, 2.8]}}}, "fastest_reaction_by_r²SCAN+rVV10_at_250_C": {"equation": "Ru(tmm)(CO)₃ → Ru(tmm)(CO)₂* + CO", "sort": "loss of its CO to the gas", "lengths_at_its_top_Å": {"Ru–C, parting": 2.64, "Ru–F, forming": 2.66}, "reaction_energy_with_the_by_product_in_the_gas_eV": {"r²SCAN+rVV10": 0.81, "rev-vdW-DF2": 1.03, "optB88-vdW": 0.77, "HSE06-D3(BJ)": 0.75, "ωB97M-V": 0.66, "spread": "0.37 eV (46%)"}, "desorption_barrier_of_the_by_product_eV": {"r²SCAN+rVV10": 0.27, "rev-vdW-DF2": 0.16, "optB88-vdW": 0.24, "HSE06-D3(BJ)": 0.1, "ωB97M-V": 0.16, "spread": "0.17 eV (63%)"}, "vibrations": "calculated", "log10_prefactor_per_second_at_250_C": 12.8}}}, "inhibitor_on_the_clean_surfaces": {"Ru(0001)": {"cell": "1.01 nm², 64 atoms before the gas, 3×3 k-points and 510 eV", "whole_molecule": {"held_by": "1 bond between its N and the face's Ru", "shortest_distances_Å": {"its N to the face's Ru": 2.35}, "its_most_stretched_bond": "Si–N, by 5%", "bader_charge_of_the_bound_molecule_e": 0.03, "binding_energy_eV": {"r²SCAN+rVV10": -1.45, "rev-vdW-DF2": -1.1, "optB88-vdW": -1.15, "spread": "0.35 eV (24%)"}, "vibrations": "calculated", "desorption": {"log10_prefactor_per_second_at_250_C": 18.7, "log10_rate_constant_per_second": {"r²SCAN+rVV10": [1.7, 5.0, 7.2], "rev-vdW-DF2": [5.9, 8.4, 10.0], "optB88-vdW": [5.3, 7.9, 9.6], "spread": [4.2, 3.4, 2.8]}}}, "fastest_reaction_by_r²SCAN+rVV10_at_250_C": {"equation": "SiMe₃(NMe₂) → C₅H₁₄NSi* + H*, by C–H scission", "doubts": ["Some of these results are doubtful; see the notes after them."], "sort": "scission of one of its C–H bonds", "lengths_at_its_top_Å": {"C–H, parting": 1.45}, "bader_charge_of_the_gas's_atoms_at_its_end_e": -0.6, "reaction_energy_eV": {"r²SCAN+rVV10": -2.25, "rev-vdW-DF2": -1.81, "optB88-vdW": -1.68, "spread": "0.57 eV (25%)"}, "vibrations": "calculated", "log10_prefactor_per_second_at_250_C": 12.0, "notes_on_the_results": {"doubts": ["Its reaction energy is that of a lower form of the product, to which no way was calculated."]}}, "other_reactions": [{"equation": "SiMe₃(NMe₂) → SiMe₃* + NMe₂*", "doubts": ["Some of these results are doubtful; see the notes after them."], "r²SCAN+rVV10": {"reaction_energy_eV": -2.14}, "notes_on_the_results": {"doubts": ["No path was found.", "On its path the molecule comes near its periodic image, so the values include that contact.", "Its reaction energy is that of a lower form of the product, to which no way was calculated."]}}]}, "fluorinated HfO₂": {"cell": "1.19 nm², 97 atoms before the gas, 1×1 k-points and 570 eV", "whole_molecule": {"held_by": "1 bond between its N and the face's Hf", "shortest_distances_Å": {"its N to the face's Hf": 2.53}, "its_most_stretched_bond": "Si–N, by 5%", "bader_charge_of_the_bound_molecule_e": 0.07, "binding_energy_eV": {"r²SCAN+rVV10": -1.56, "rev-vdW-DF2": -1.28, "optB88-vdW": -1.57, "HSE06-D3(BJ)": -1.66, "ωB97M-V": -1.67, "spread": "0.39 eV (25%)"}, "vibrations": "calculated", "desorption": {"log10_prefactor_per_second_at_250_C": 19.4, "log10_rate_constant_per_second": {"r²SCAN+rVV10": [2.5, 5.7, 7.9], "rev-vdW-DF2": [5.8, 8.4, 10.2], "optB88-vdW": [2.4, 5.6, 7.8], "HSE06-D3(BJ)": [1.2, 4.7, 7.1], "ωB97M-V": [1.2, 4.7, 7.0], "spread": [4.6, 3.7, 3.2]}}}, "fastest_reaction_by_r²SCAN+rVV10_at_250_C": {"equation": "F* + SiMe₃(NMe₂) → NMe₂* + SiMe₃F", "sort": "a swap of its NMe₂ for the face's F", "lengths_at_its_top_Å": {"Si–N, parting": 2.5, "Si–F, forming": 1.77, "N–Hf, forming": 2.17}, "desorption_barrier_of_the_by_product_eV": {"r²SCAN+rVV10": 0.46, "rev-vdW-DF2": 0.31, "optB88-vdW": 0.53, "HSE06-D3(BJ)": 0.48, "ωB97M-V": 0.52, "spread": "0.22 eV (48%)"}, "vibrations": "calculated", "log10_prefactor_per_second_at_250_C": 12.9}, "other_reactions": [{"equation": "SiMe₃(NMe₂) → SiMe₃* + NMe₂*", "r²SCAN+rVV10": {"reaction_energy_eV": -1.24}, "notes_on_the_results": {"doubts": ["At 250 °C its product mostly falls back.", "A path with a saddle 0.16 eV lower was passed over, for its poorer product or its other stages."]}}]}}, "inhibitor_layers": {"Ru(0001)": {"form": "a layer of SiC₅H₁₄N from SiMe₃(NMe₂), held by C–Ru and N–Ru bonds (SiMe₃(NMe₂) → SiC₅H₁₄N* + ½ H₂)", "molecules_in_the_cell": 3, "molecules_per_nm2": 1.9, "height_Å": 5.4, "bonds_to_the_face": {"C–Ru": {"for_each_molecule": 3.0, "mean_Å": 2.33}, "N–Ru": {"for_each_molecule": 1.0, "mean_Å": 2.34}}, "share_of_the_face_hidden_from_above": 0.8, "widest_opening_from_above_Å": 1.8, "widest_opening_with_one_missing_Å": 7.6, "energy_of_adding_the_first_eV": {"r²SCAN+rVV10": -1.65, "rev-vdW-DF2": -1.35, "optB88-vdW": -1.29, "spread": "0.36 eV (22%)"}, "loss_by_heat": {"equation": "C₅H₁₄NSi* → CH₂* + C₄H₁₂NSi*", "doubts": ["Only the scission of one of each molecule's Si–C bonds was searched. Its other bonds may part far sooner.", "Some of these results are doubtful; see the notes after them."], "reaction_energy_eV": {"r²SCAN+rVV10": -0.73, "rev-vdW-DF2": -0.68, "optB88-vdW": -0.59, "spread": "0.14 eV (19%)"}, "vibrations": "calculated and estimated", "log10_rate_of_crossing_its_top_per_molecule_per_second": {"r²SCAN+rVV10": [10.1, 10.6, 11.0], "rev-vdW-DF2": [10.3, 10.8, 11.1], "optB88-vdW": [9.4, 10.1, 10.5], "spread": [0.9, 0.7, 0.6]}, "notes_on_the_results": {"doubts": ["By r²SCAN+rVV10 at 250 °C its product mostly falls back, so its rate of crossing is an upper limit on its decomposing by this path.", "Another proposed path, which might be lower, came to nothing in DFT.", "In C₅H₁₄NSi* → CH₂* + C₄H₁₂NSi* nothing was followed to the gas. Its products were reached by no joined path, and may still lie far above their lowest places. So the molecule may decompose nearly as fast as it crosses that top.", "Its reaction energy is that of a lower form of the product, to which no way was calculated."]}}, "loss_by_H₂": {"equation": "C₅H₁₄NSi* + H₂ → SiMe₃(NMe₂) + H*", "doubts": ["Some of these results are doubtful; see the notes after them."], "reaction_energy_with_the_by_product_in_the_gas_eV": {"r²SCAN+rVV10": 0.61, "rev-vdW-DF2": 0.45, "optB88-vdW": 0.54, "spread": "0.16 eV (26%)"}, "vibrations": "calculated", "log10_rate_per_molecule_per_second": {"r²SCAN+rVV10": [-1.6, 2.5, 4.5], "rev-vdW-DF2": [1.6, 3.6, 3.9], "optB88-vdW": [2.0, 3.4, 3.5], "spread": [3.6, 1.1, 1.0]}, "notes_on_the_results": {"doubts": ["Its path passes through a minimum at -1.14 eV in r²SCAN+rVV10, and its rate includes the wait there, with another state's vibrations standing in for that minimum's.", "This is of H₂'s binding. The face has rearranged under the bound molecule, in that 2 of its Ru–C and 1 of its Ru–H bonds parted. The binding includes that, and no barrier to it was searched for.", "This is of H₂'s binding. The bound molecule has a bond far longer than in the gas (H–H, by 31%), so it's only loosely called whole.", "The layer is crowded, in that its weakest molecule gains 0.4 eV less than a lone one in r²SCAN+rVV10. Any one molecule's loss can relieve that, so a fast loss may only thin the layer."]}}}, "fluorinated HfO₂": {"form": "a layer of C₂H₆N from SiMe₃(NMe₂), held by N–Hf bonds, in place of some of the face's F (SiMe₃(NMe₂) + F* → C₂H₆N* + SiC₃H₉F)", "doubts": ["Some of these results are doubtful; see the notes after them."], "molecules_in_the_cell": 3, "molecules_per_nm2": 2.5, "height_Å": 1.8, "bonds_to_the_face": {"N–Hf": {"for_each_molecule": 2.0, "mean_Å": 2.29}}, "share_of_the_face_hidden_from_above": 0.51, "widest_opening_from_above_Å": 5.1, "widest_opening_with_one_missing_Å": 7.0, "energy_of_adding_the_first_eV": {"r²SCAN+rVV10": -0.38, "rev-vdW-DF2": -0.3, "optB88-vdW": -0.39, "HSE06-D3(BJ)": -0.45, "ωB97M-V": -0.39, "spread": "0.15 eV (39%)"}, "notes_on_the_results": {"doubts": ["By r²SCAN+rVV10 this form wouldn't be taken up in 100 s at 100 Pa and then stay for a second, between 100 and 300 °C, so the layer may not form.", "The layer that we call full hides 51% of the face, not counting the face's own groups, and has an opening 5.1 Å wide. Molecules in another form might fill that."]}}}, "precursor_on_a_full_layer": {"Ru(0001)": {"note": "These take the layer as given, though r²SCAN+rVV10 doesn't show it to stay at 150 or 250 or 350 °C.", "cell": "1.57 nm², with 163 atoms in the slab and its layer, 2×2 k-points and a cutoff of 540 eV", "not_searched": ["No attack on the inhibitor was searched, since none of the usual sorts suits it and this precursor."], "whole_molecule": {"held_by": "no bond or hydrogen bond, going by distances", "shortest_distances_Å": {"its O to an inhibitor's H": 2.4}, "height_of_its_Ru_above_the_undisturbed_layer's_highest_heavy_atom_Å": 2.3, "bader_charge_of_the_bound_molecule_e": -0.02, "binding_energy_eV": {"r²SCAN+rVV10": -0.45, "rev-vdW-DF2": -0.33, "optB88-vdW": -0.55, "spread": "0.22 eV (49%)"}, "vibrations": "estimated", "desorption": {"log10_rate_constant_per_second": {"r²SCAN+rVV10": ["at once", "at once", "at once"], "rev-vdW-DF2": ["at once", "at once", "at once"], "optB88-vdW": [12.3, "at once", "at once"]}}}, "notes_on_the_results": {"doubts": ["The whole precursor binds more strongly once it has entered between the inhibitors, which is listed as a reaction."]}}, "fluorinated HfO₂": "It wasn't calculated, since this layer isn't shown to stay at any of these temperatures, by any of the methods."}, "precursor_on_a_layer_with_one_molecule_missing": {"Ru(0001)": {"note": "These take the layer as given, though r²SCAN+rVV10 doesn't show it to stay at 150 or 250 or 350 °C.", "cell": "1.57 nm², with 142 atoms in the slab and its layer, 2×2 k-points and a cutoff of 540 eV", "not_searched": ["No further reaction was searched, since in the learned potential the precursor reacts freely with the face itself."], "whole_molecule": {"held_by": "bonding of its C to the face's Ru, bonding of its Ru to the face's Ru and bonding of its O to the face's Ru", "shortest_distances_Å": {"its Ru to the face's Ru": 2.62, "its C to the face's Ru": 1.95}, "height_of_its_Ru_above_the_undisturbed_layer's_highest_heavy_atom_Å": -2.3, "bader_charge_of_the_bound_molecule_e": -1.38, "binding_energy_eV": {"r²SCAN+rVV10": -3.9, "rev-vdW-DF2": -3.33, "optB88-vdW": -3.19, "spread": "0.71 eV (18%)"}, "vibrations": "estimated", "desorption": {"log10_prefactor_per_second_at_250_C": 19.0, "log10_rate_constant_per_second": {"r²SCAN+rVV10": [-27.3, -18.4, -12.4], "rev-vdW-DF2": [-20.4, -12.9, -7.8], "optB88-vdW": [-18.8, -11.6, -6.7], "spread": [8.5, 6.8, 5.7]}}}, "fastest_reaction_by_r²SCAN+rVV10_at_250_C": {"equation": "Ru(tmm)(CO)₃ → Ru(tmm)(CO)₂* + CO*", "doubts": ["Some of these results are doubtful; see the notes after them."], "sort": "scission of its Ru–CO bond", "reaction_energy_eV": {"r²SCAN+rVV10": -3.65, "rev-vdW-DF2": -2.98, "optB88-vdW": -2.99, "spread": "0.67 eV (18%)"}, "vibrations": "estimated", "notes_on_the_results": {"doubts": ["Its energy rises all the way to its products, with no transition state. By r²SCAN+rVV10 at 250 °C its product mostly falls back, so its rate rests on the assumed further step, and would be higher if that is quicker, as when its parts move apart on the metal or one of them desorbs."]}}}, "fluorinated HfO₂": "It wasn't calculated, since this layer isn't shown to stay at any of these temperatures, by any of the methods."}, "comparison": {"about": "These are calculated steps on ideal slabs, and no forecast of whether or where a film grows, even where the methods agree. A rule that we built on such steps called 22 of 50 published cases of selective deposition rightly (44%), where always saying “no selectivity” gets 25. What follows comes from the same states as the rates above. The precursor's uptake is how often an empty site gains it for at least a second. Where the bound molecule stays that long, every collision is assumed to count, less any that a calculated saddle before that state turns back. Otherwise it's the collisions times the chance of its likeliest reaction that leaves its central atom there. It has a range where a product can fall back or carry that atom off, or where the whole molecule, if it ignored its neighbours, would fill most sites but leaves within a second, as the further step that uses that state up takes a second or no time. Where r²SCAN+rVV10 has a by-product leave within that second, its calculated exit is the further step, and gives no range. By our own criterion the inhibitor stays where a lone molecule takes the layer's form within 100 s at 100 Pa, and then can't return to the gas within a second. A form that loses an H to a metal, or an acidic one to a bare metallic nitride's N or a metal's adsorbed O (whose hop to the metal is assumed), stays instead unless it's over 0.2 eV uphill in free energy, with that H adsorbed or gone as H₂ at 0.1 Pa, and always where we lack the H's energy. The layer is then taken to be complete, unless heat removes one of its molecules, or takes one over the top of a scission on a metal (other than a β hydrogen's), within a second, which may only thin it, and the precursor then has no rate. Nor has it where a form that wouldn't last crosses such a top, or loses one of two fragments other than H, sooner than it returns to the gas. Otherwise, where no form stays the surface is taken to be clean, though a few molecules may still break there, and where only another form does, whose layer wasn't calculated, the precursor has no rate. A layer is full by our own cut-off on what a further molecule gains, and a missing molecule's site is as it was before the inhibitor came. Further bonds, cross-links and reactions of a molecule's leftover ligands are left out, and only a few sorts of loss were searched. A form that has given off a by-product is assumed not to return, though on a hydroxylated oxide it might, by taking a neighbouring OH's proton.", "the_inhibitor's_fate": {"Ru(0001)": {"note": "These leave out a possible way of decomposing, which wasn't searched.", "r²SCAN+rVV10": ["thins or decomposes", "thins or decomposes", "thins or decomposes"], "rev-vdW-DF2": ["thins or decomposes", "thins or decomposes", "thins or decomposes"], "optB88-vdW": ["thins or decomposes", "thins or decomposes", "thins or decomposes"]}, "fluorinated HfO₂": {"r²SCAN+rVV10": ["reacts too slowly to stay", "reacts too slowly to stay", "reacts too slowly to stay"], "rev-vdW-DF2": ["reacts too slowly to stay", "reacts too slowly to stay", "reacts too slowly to stay"], "optB88-vdW": ["reacts too slowly to stay", "reacts too slowly to stay", "reacts too slowly to stay"], "HSE06-D3(BJ)": ["reacts too slowly to stay", "reacts too slowly to stay", "reacts too slowly to stay"], "ωB97M-V": ["reacts too slowly to stay", "reacts too slowly to stay", "reacts too slowly to stay"]}}, "log10_of_the_precursor's_uptake_on_Ru(0001)_over_that_on_fluorinated HfO₂": {"without the inhibitor": {"r²SCAN+rVV10": [13.5, 11.9, 10.8], "rev-vdW-DF2": [16.7, 14.5, 12.9], "optB88-vdW": [12.9, 11.3, 10.3], "spread": [3.8, 3.2, 2.6]}}, "at_250_C": {"the inhibitor": "By r²SCAN+rVV10, on Ru(0001) the inhibitor thins or decomposes, and on fluorinated HfO₂ it reacts too slowly to stay. On Ru(0001) heat breaks up a better-held molecule of the layer in very roughly 10^-11 s (C₅H₁₄NSi* → CH₂* + C₄H₁₂NSi*, -0.7 eV), though its fragments may rejoin. What that leaves can differ from the calculated gap. On Ru(0001) H₂ removes a better-held molecule of the layer in about 10^-3 s (C₅H₁₄NSi* + H₂ → SiMe₃(NMe₂) + H*, +0.6 eV), which may only thin it, as it's crowded. What that leaves can differ from the calculated gap. On fluorinated HfO₂ the inhibitor would react in about 10^2.9 s, so a longer dose or a slightly lower barrier would leave some of it.", "without the inhibitor": "By r²SCAN+rVV10, on Ru(0001) the precursor binds by 4.2 eV and stays, and is assumed to be taken up at every collision, which is an upper limit, as any barrier on its way in is left out. On Ru(0001) its bound state already has a bond far longer than in the gas, and so is partly reacted. On fluorinated HfO₂ the precursor is taken up by reacting (Ru(tmm)(CO)₃ → Ru(tmm)(CO)₂* + CO), at about 10^-8 s⁻¹. Its calculated uptake is at least tenfold faster on Ru(0001) by all 3 methods."}}, "run_times": {"about": "Measured hours of all the calculations that this pair draws on, most of which other records share. A card is a GPU.", "programs": ["dft", "dft", "PET-MAD-S 1.6.0", "simple-dftd3 1.7"], "r²SCAN+rVV10": {"core_hours": 1790.81}, "rev-vdW-DF2": {"core_hours": 162.09}, "optB88-vdW": {"core_hours": 175.54}, "HSE06-D3(BJ)": {"core_hours": 58.32}, "ωB97M-V": {"core_hours": 221.41, "card_hours": 0.01}, "searches, and other runs": {"core_hours": 517.95, "card_hours": 0.18}}}